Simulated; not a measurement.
{"formula": "BiMg2ZrO6", "space_group": "R3", "property": "effective masses", "method": {"name": "r²SCAN without spin–orbit coupling or phonons, as the bare bands' conductivity masses, averaged over each edge's carriers at 300 K", "program": "The DFT code and BoltzTraP2 26.3.1", "known_error": "We have no test on magnets or on bands as narrow as its holes', whose masses depend strongly on the functional, and whose real carriers often hop as small polarons."}, "notes": ["A carrier's mass is the harmonic mean over directions.", "The distance to the next band is the least at one k-point, among the states within 0.1 eV of the edge.", "A density-of-states mass is that of one band with both spins which would hold as many carriers.", "The moments are held in their order, which a real crystal may have lost at 300 K. Another order, even of nearly the same energy, can halve or double a heavy mass.", "Coordinates of k are in the reciprocal axes of the conventional cell.", "The remaining notes are on the crystal's structure and ground state.", "r²SCAN can choose the wrong magnetic order, or give one to a crystal that really has none."], "caution": "Some of these results are doubtful; see the notes after them.", "structure": {"cell": {"a": 5.389, "c": 14.334}, "sites": [["Bi", "3a", 0, 0, 0], ["Mg", "3a", 0, 0, 0.2135], ["Mg", "3a", 0, 0, 0.7162], ["Zr", "3a", 0, 0, 0.5035], ["O", "9b", 0.029, 0.6708, 0.7804], ["O", "9b", 0.0612, 0.364, 0.2777]], "relaxed_in": "r²SCAN", "starting_structure": "a calculated one from the Alexandria database"}, "values": {"electron_mass_mₑ": 1.3, "electron_masses_by_direction_mₑ": {"in the ab plane": 1.3, "along c": 1.4}, "electron_density_of_states_mass_mₑ": 1.2, "effective_density_of_conduction_states_at_300_K_per_cm3": 3.3e+19, "conduction_bottom_at": "Γ", "distance_to_the_next_conduction_band_of_its_spin_eV": 3.76, "distance_to_the_conduction_bottom_of_the_other_spin_eV": 3.77, "hole_mass_mₑ": 5.2, "hole_masses_by_direction_mₑ": {"in the ab plane": 4.7, "along c": 6.8}, "hole_density_of_states_mass_mₑ": 13, "effective_density_of_valence_states_at_300_K_per_cm3": 1.1e+21, "valence_top_at": "near k = (0.24, 0.06, 1.04)", "distance_to_the_next_valence_band_of_its_spin_eV": 1.54, "distance_to_the_valence_top_of_the_other_spin_eV": 1.36}, "ground_state": {"method": "r²SCAN", "program": "dft", "energy_above_hull_meV_per_atom": 82, "magnetic_order": "ferromagnetic", "kind_of_order_is_decided_in_this_method": false}, "notes_on_the_results": {"notes": ["The gap of these bands, 0.31 eV, is well under HSE06's, 1.01, so their edges may be other states than the real ones, or have other shapes.", "The remaining notes are on the crystal's structure and ground state.", "The magnetic order is undecided, since the lowest states are too close to rank with confidence.", "The gap depends on the order: in r²SCAN and on the same k-points, another state, with opposed spins and no net moment, has a gap that is 0.19 eV wider.", "In r²SCAN, a gap as narrow as this crystal's is often half the real one, or less.", "By the formula's charges, its Bi has a partly filled s shell, so in the real crystal those ions may split into two valences, and have no moments. In our tests the lowest forms of BaBiO₃, SrBiO₃ and BiO₂ had two Bi sites and no moments."]}, "run_times": {"this_property": ["r²SCAN single point with band energies, 6 runs (10 atoms, 392 k-points, spin-polarised): from 13 s (bands at 1 k-point) to 30 s (bands at 290 k-points) on 16 vCPUs (AMD EPYC), summing to 2.0 min.", "BoltzTraP2, band interpolation and Boltzmann transport (10 atoms, 2 bands, 597 irreducible k-points): 7 s on 4 vCPUs (AMD EPYC).", "Together these used 33 vCPU-minutes."]}}